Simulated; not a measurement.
{"fragment": "BBB", "formula": "B3", "face": "NiSi(111)", "about": "Part of a survey of atoms and small clusters of C, B, Si and P, some with N or O, which a precursor or co-reactant might leave in the thermal atomic layer deposition of NiSi on itself. The slab was cut from the crystal at rev-vdW-DF2's lattice (a = 5.156, b = 3.364, c = 5.600 Å), and is 8.2 Å thick, with its lowest 57% of atoms held and Ni and Si outermost. In rev-vdW-DF2 it had the lowest surface energy, by only 1 to 3%, of 39 endings of 9 low-index faces that aren't polar, each in its smallest cell, at chemical potentials midway between those of the film's equilibria with its two neighbouring solids. In rev-vdW-DF2's tests of this slab with Cl, CO and an adatom, a finer k-mesh than the energies' moved an energy of adsorption by up to 0.01 eV (0.8%), a wider cell (where the site was the same) by 0.009 eV (0.7%), and more held layers by 0.03 eV (2.3%), where the percentages are of those energies' mean size.", "method": "Plane-wave PAW DFT. rev-vdW-DF2 made the structures and vibrations, from starts that learned potentials proposed, and r²SCAN+rVV10, optB88-vdW and RPBE are single points on those structures. optB88-vdW is close kin to rev-vdW-DF2, so their agreement shows little, and RPBE has no dispersion, so it binds large fragments too weakly. A star marks what is adsorbed. Each fragment is alone in its cell on a clean face, where a film that grows is crowded and rough. Energies are electronic, with no zero-point energy unless they say so. The slab is Ni42Si48, with its lowest 51 atoms held, in a cell of 1.16 nm² by 22.5 Å, with a dipole correction. Its k-mesh is 2×2 shifted for structures and 3×3 shifted for energies, which are extrapolated from a Gaussian smearing of 0.2 eV. Each energy had a search for lower electronic states. rev-vdW-DF2's also tested for a magnet, and the other methods have spin only where it found one. Free molecules and solids were relaxed in rev-vdW-DF2 too, in cells and meshes of their own, and each method has one cutoff for them and the slab. Atoms count as bonded within 1.22 times the sum of their covalent radii plus 0.1 Å, and hollows of different stacking aren't told apart. Wavenumbers are with the slab held still, so by the reduced mass the stretch of a bond to one of its atoms is too low, by up to about half where that atom is much the lighter.", "search": "The learned potential PET-MAD relaxed 112 starts, which were made by docking it at random sites. It then tried 64 changes to the lowest. Another learned potential relaxed 144 more starts. DFT relaxed 5 of the proposed structures.", "known_errors": ["Against 9 binding energies of H, O and small molecules on Ru, Rh and Ir, derived from measurements, the mean absolute error was 0.33 eV (29% of the mean size) in rev-vdW-DF2, 0.49 (43%) in r²SCAN+rVV10, 0.33 (29%) in optB88-vdW and 0.29 (25%) in RPBE. In rev-vdW-DF2, all of them were too strong. RPBE's error is mostly that of NH₃ and two alkanes, which it binds too weakly or not at all. In rev-vdW-DF2, 7 differences between them of over 0.2 eV (0.61 on average) were 25% off, and 100% had the right sign. So rev-vdW-DF2 missed our pass mark (0.2 eV and 25%, with differences under 50% off and 85% right in sign). Trends between faces are barely tested. No measured case had a halogen, a precursor or a large ligand, or was on Mo or a compound.", "No measured case had B, Si, P, a bare cluster or a C–C scission, and the error in an energy of formation grows with each atom.", "A random 75 early fragments were searched again, about three times as hard and from another seed. In rev-vdW-DF2 that found a state over 0.1 eV lower (3% of a mean formation energy) in 6 of them, by at most 0.8 eV. The larger ones among them had had about 50 to 65 starts on PET-MAD, where later ones have 112."], "first_starts_that_became_something_else_on_PET-MAD": {"cyclo[BBB]*": 9}, "formation_energy_eV": {"reaction": "3 BH3(g) → BBB* + 4.5 H2(g)", "rev-vdW-DF2": -1.94, "r²SCAN+rVV10": -2.13, "optB88-vdW": -1.49, "RPBE": -1.34, "range": "0.79 eV, 46% of their mean size (0.64 eV without RPBE)", "signs": "agree"}, "formation_energy_per_atom_eV": {"rev-vdW-DF2": -0.65, "r²SCAN+rVV10": -0.71, "optB88-vdW": -0.5, "RPBE": -0.45}, "in_rev-vdW-DF2": {"bonded": "B to 2 Ni and 3 Si; B to 1 Ni and 2 Si; B to 2 Ni and 2 Si", "bonds_to_the_slab_Å": {"B1–Si(s)": [1.99, 2.19, 2.29], "B1–Ni(s)": [2.09, 2.28], "B2–Ni(s)": [2.0], "B2–Si(s)": [2.12, 2.18], "B3–Ni(s)": [2.01, 2.06], "B3–Si(s)": [2.03, 2.15]}, "own_bonds_Å": {"B1–B2": 1.63, "B2–B3": 1.66}, "bader_charge_e": -1.96, "bader_charges_e": {"B1": -0.77, "B2": -0.5, "B3": -0.69}, "work_function_eV": {"clean": 4.92, "with_it": 4.94}, "d_band_centre_of_the_bonded_atoms_when_clean_eV": -2.08, "largest_move_of_a_slab_atom_Å": 1.39, "wavenumbers_cm-1": "241 294 411 430 462 516 550 850 1048", "poses_and_their_eV_above_it_on_the_structures_mesh": [["B to 2 Ni and 3 Si; B to 1 Ni and 2 Si; B to 2 Ni and 2 Si", 0.0], ["B to 1 Ni and 3 Si (×2); B to 1 Ni and 2 Si", 0.03], ["B to 2 Ni and 2 Si; B to 2 Si; B to 1 Ni and 3 Si", 0.43]], "structure_Å": "B1 0.00 0.00 0.03; B2 -1.54 0.29 0.48; B3 -3.02 -0.39 0.18; Ni(s) 0.49 -1.46 -1.64; Ni(s) 1.00 1.08 -1.46; Si(s) -0.76 2.10 -0.47; Si(s) -1.37 -1.69 -0.24; Si(s) 1.88 -0.60 0.20; Ni(s) -2.93 1.58 -0.17; Ni(s) -3.50 -2.25 -0.57; Si(s) -5.00 -0.25 -0.24"}, "notes_on_the_results": {"doubts": ["It moves an atom of the slab by 1.39 Å, so it doesn't simply lie on the face as that was cut."]}, "run_times": ["a search for a fragment's poses with the learned potential PET-MAD (93 atoms): 444 s on 16 vCPUs (AMD EPYC).", "relaxations with a learned potential, and not DFT (93 atoms): 23 s on one shared H100.", "rev-vdW-DF2 relaxation of a slab, 6 runs (90 to 93 atoms): 40 to 198 s each on 16 vCPUs (AMD EPYC, Intel Xeon).", "rev-vdW-DF2 single point on a slab, with a search for lower electronic states, 3 runs (90 to 93 atoms): 17 to 389 s each on 16 vCPUs (AMD EPYC, Intel Xeon).", "r²SCAN+rVV10 single point on a slab, with a search for lower electronic states, 2 runs (90 to 93 atoms): 106 to 189 s each on 16 vCPUs (AMD EPYC, Intel Xeon).", "optB88-vdW single point on a slab, with a search for lower electronic states, 2 runs (90 to 93 atoms): 37 to 101 s each on 16 vCPUs (AMD EPYC, Intel Xeon).", "RPBE single point on a slab, with a search for lower electronic states, 2 runs (90 to 93 atoms): 27 to 66 s each on 16 vCPUs (AMD EPYC, Intel Xeon).", "rev-vdW-DF2 force constants of an adsorbate by finite differences in the DFT code (93 atoms): 355 s on 16 vCPUs (Intel Xeon)."]}